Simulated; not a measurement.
{"formula": "CoAg2Zn5", "space_group": "I4/mmm", "property": "electric field gradients and quadrupole couplings", "method": {"name": "r²SCAN", "program": "dft", "known_error": "In our tests on 74 crystals, none a known magnet or with a U, 83 quadrupole couplings lay typically 10% from the measured ones, but small ones can be far off, and in four salts with nearly degenerate d orbitals Fe's Mössbauer splittings were mostly 1.6 to 3 times too large."}, "notes": ["The gradients are for atoms at rest. Vzz is the tensor's principal value of largest size. A coupling is the size of eQVzz/h, for the isotope's tabulated quadrupole moment Q (Stone, IAEA, INDC(NDS)-0833, 2021). A site's number counts its element's sites in the structure's order.", "The gradients are those of the magnetic state, whose order, uneven filling of the orbitals or slight distortion can give a site a gradient or an asymmetry that the structure's symmetry forbids. Where it makes a site's atoms differ, the largest is given. An NQR line leaves out the hyperfine field of that order, which would split it.", "The remaining notes are on the crystal's structure and ground state.", "r²SCAN puts the magnetic metals Cr, Fe and Co too low in energy beside many of their compounds, so one that has been made can seem unstable, most of all where that element is among its competing phases.", "r²SCAN can give a metal moments that are too large, or that the real one lacks, and can choose the wrong order."], "caution": "Some of these results are doubtful; see the notes after them.", "values": {"sites": {"Co": {"Vzz_1e21_V_per_m2": 2.16, "asymmetry": 0.05, "Vzz_axis": "along c", "isotope": "59Co", "quadrupole_coupling_size_MHz": 22.0, "highest_NQR_line_MHz": 4.71}, "Ag": {"Vzz_1e21_V_per_m2": 1.82, "asymmetry": 0.07}, "Zn1": {"Vzz_1e21_V_per_m2": 4.48, "asymmetry": 0.02, "isotope": "67Zn", "quadrupole_coupling_size_MHz": 13.2, "highest_NQR_line_MHz": 3.96}, "Zn2": {"Vzz_1e21_V_per_m2": -2.38, "asymmetry": 0.67, "isotope": "67Zn", "quadrupole_coupling_size_MHz": 7.03, "highest_NQR_line_MHz": 1.97}}}, "structure": {"cell": {"a": 4.03, "c": 13.992}, "sites": [["Co", "2a", 0, 0, 0], ["Ag", "4e", 0, 0, 0.2423], ["Zn", "2b", 0, 0, 0.5], ["Zn", "8g", 0, 0.5, 0.1135]], "relaxed_in": "r²SCAN", "starting_structure": "a guess, made by putting other elements into a known structure and scaling its cell"}, "ground_state": {"method": "r²SCAN", "program": "dft", "energy_above_hull_meV_per_atom": 36, "magnetic_order": "antiferromagnetic"}, "notes_on_the_results": {"notes": ["At Co, a coarser mesh of k-points changes the gradient by 6%.", "By Löwdin's projections, Co's d orbitals hold 8.03 electrons, and dxy + dx²−y² − (dxz + dyz)/2 − dz² is +0.09, with z along the axis of Vzz. These counts move charge from anions to cations, so they compare only between sites with like neighbours, and to about 0.03 electron. A positive imbalance makes Vzz more positive, but uneven p orbitals, which aren't counted, often outweigh it.", "At Ag, Zn1 and Zn2, a coarser mesh of k-points may change the gradient by up to a quarter, or by 0.04 × 10²¹ V/m² where it is small."]}, "run_times": {"this_property": ["r²SCAN single point with electric field gradients, 2 runs (16 atoms, spin-polarised): 67 s (420 k-points) and 2.3 min (900 k-points) on 16 vCPUs (AMD EPYC).", "r²SCAN single point (16 atoms, 420 k-points, spin-polarised): 94 s on 16 vCPUs (AMD EPYC).", "Together these used 80 vCPU-minutes."]}}